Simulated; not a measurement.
{"formula": "Hf2Pt3", "space_group": "Cmcm", "property": "Bader charges", "method": {"name": "r²SCAN, with Bader's analysis of the density", "program": "our DFT code", "known_error": "In our tests on over 100 crystals, our DFT code's and VASP's mean charges of an element differed by 0.01 e in the median, and by about 0.3 e at most, in perchlorates, where our DFT code's match a calculation with all the electrons."}, "notes": ["Sites are numbered by element in the order of the structure's list, and are given only where an element's atoms differ by 0.05 e or more.", "A Bader charge is not an oxidation state: in a salt it's usually smaller, and in an alloy it also counts how the atoms share the space.", "Our own script averages the atoms' charges, and gives any maximum of the density on a bond between two like atoms of a non-metal or metalloid to those atoms.", "Electrons between the atoms, as in an electride, count as an atom's unless the density has a maximum there.", "The values leave out spin–orbit coupling."], "values": {"mean_charges_e": {"Hf": 1.89, "Pt": -1.26}, "charges_of_unlike_sites_e": {"Pt1": -1.53, "Pt2": -1.13}, "mean_basin_volumes_Å3": {"Hf": 12.3, "Pt": 21.1}}, "structure": {"cell": {"a": 14.671, "b": 4.915, "c": 4.881}, "sites": [["Hf", "8g", 0.1106, 0.2391, 0.25], ["Pt", "4c", 0, 0.7147, 0.25], ["Pt", "8g", 0.1946, 0.7351, 0.25]], "relaxed_in": "r²SCAN", "starting_structure": "a calculated one from the Open Quantum Materials Database"}, "ground_state": {"method": "r²SCAN", "program": "our DFT code", "energy_above_hull_meV_per_atom": 14, "magnetic_order": "none"}, "run_times": {"this_property": ["Our DFT code, r²SCAN single point with Bader charges (10 atoms, 480 k-points): 65 s on 4 vCPUs (Intel Xeon)."]}}